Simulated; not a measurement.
{"formula": "KAgFe2Br8", "space_group": "P-3", "property": "relaxed structure and formation energy", "method": {"name": "r²SCAN+U+rVV10 (U = 2.5 eV on Fe)", "program": "dft", "known_error": "On oxides and halides with a U in our tests, it missed measured formation enthalpies by 0.03 eV per atom and volumes by 2% on average. Its competing phases and elements may have used any of our builds. Put on one zero, their energies agreed within 0.13 meV per atom in nine of ten, but about one magnetic run in fifty ended in another state."}, "notes": ["A learned potential took the relaxation's first steps, and DFT finished it. No distortion of lower symmetry was looked for, except any that an order of spins or orbitals brings, so the crystal may be unstable against one.", "The hull is built from a list of measured and predicted phases of these elements, in the same method. Most of those were relaxed by a learned potential and then loosely by DFT, which in a few left the potential's cell as it was.", "The energies of the metals with a U, and of O₂, F₂ and Cl₂, each have a shift that is fitted to measured formation enthalpies.", "A label such as Br1 counts that element's sites, in the structure's order.", "The formation energy is relative to bcc K, fcc Ag, Fe's fitted energy and solid Br₂.", "Our list of phases has no other structure of this formula, so none was compared.", "Its gap is called direct or indirect in the zone of the magnetic cell, which is twice as large as the crystal's primitive cell and folds its bands.", "In our tests on five chlorides and bromides, the gap in r²SCAN with a U was up to 1.5 eV too narrow.", "r²SCAN+U+rVV10 can choose the wrong magnetic order, or give one to a crystal that really has none."], "structure": {"cell": {"a": 6.671, "c": 9.528}, "sites": [["K", "1a", 0, 0, 0], ["Ag", "1b", 0, 0, 0.5], ["Fe", "2d", "1/3", "2/3", 0.2492], ["Br", "2d", "1/3", "2/3", 0.0029], ["Br", "6g", -0.0069, 0.3308, 0.3212]], "relaxed_in": "r²SCAN+U+rVV10 (U = 2.5 eV on Fe)", "before_relaxation": {"source": "a calculated one from the Alexandria database", "space_group": "P-3", "cell": {"a": 6.882, "c": 9.82}, "sites": [["K", "1a", 0, 0, 0], ["Ag", "1b", 0, 0, 0.5], ["Fe", "2d", "1/3", "2/3", 0.2486], ["Br", "2d", "1/3", "2/3", 0.0093], ["Br", "6g", 0.0101, 0.3336, 0.3204]]}}, "values": {"formation_energy_eV_per_atom": -0.836, "energy_above_hull_meV_per_atom": 21, "band_gap_eV": 1.6, "gap_is_direct": false, "least_direct_gap_eV": 1.61, "density_g_per_cm3": 4.06, "volume_Å3_per_atom": 30.6, "magnetic_order": "antiferromagnetic", "kind_of_order_is_decided_in_this_method": true, "net_moment_μB_per_formula_unit": 0.0, "dimensions_of_bonding": 3, "is_polar": false, "nearest_neighbours_Å": {"Fe–Br": 2.35, "Ag–Br": 2.81, "K–Br": 3.79}, "neighbours": {"K": "12 Br (6 at 3.79 and 6 at 3.85 Å) [KBr₁₂ cuboctahedron]", "Ag": "6 Br at 2.81 Å [AgBr₆ octahedron, angles 87 to 93°]", "Fe": "4 Br (1 at 2.35 and 3 at 2.36 Å) [FeBr₄ tetrahedron]", "Br1": "1 Fe at 2.35 Å and 3 K at 3.85 Å", "Br2": "1 Fe at 2.36 Å, 1 Ag at 2.81 Å (Fe–Br–Ag 123°) and 1 K at 3.79 Å"}, "lowest_mixture_of_other_formulas": [{"formula": "KFeBr4", "space_group": "Pnna", "share_of_atoms": 0.5, "formation_energy_eV_per_atom": -1.126, "structure_is_by_analogy": true}, {"formula": "FeBr3", "space_group": "R-3", "share_of_atoms": 0.267, "formation_energy_eV_per_atom": -0.658, "structure_is_from": "the Materials Project"}, {"formula": "Ag5Br6", "space_group": "C2/m", "share_of_atoms": 0.183, "formation_energy_eV_per_atom": -0.418, "structure_is_from": "Alexandria"}, {"formula": "FeBr2", "space_group": "P-3m1", "share_of_atoms": 0.05, "formation_energy_eV_per_atom": -0.838, "structure_is_from": "the Materials Project"}], "energy_above_that_mixture_meV_per_atom": 21}, "notes_on_the_results": {"notes": ["Through its 6 Br, Ag shares corners with 6 Fe. Through its 4 Br, Fe shares corners with 3 Ag. That count leaves out K.", "Occupations of the d shells' natural orbitals, out of 1 for each spin, with U = 2.5 eV on Fe: Fe, majority 1.00 × 5 and minority 0.29, 0.27, 0.26, 0.13, 0.12."]}, "run_times": {"relaxation_and_ground_state": ["The learned potential PET-OMat, first guess at the structure, which DFT may not use (12 atoms): 8 s on 4 vCPUs (Intel Xeon).", "r²SCAN+U+rVV10 single point, 5 runs (12 atoms, 24 k-points, spin-polarised): from 11 s (light settings) to 27 s on 4 vCPUs (Intel Xeon), summing to 98 s.", "r²SCAN+U+rVV10 single point, 6 runs (24 atoms, 12 k-points, spin-polarised, light settings): 4 to 17 s each on 16 vCPUs, summing to 75 s.", "r²SCAN+U+rVV10 relaxation, 4 runs (spin-polarised): from 7 s (12 atoms, 150 k-points, 2 steps) to 2.8 min (24 atoms, 72 k-points, 4 steps) on 16 vCPUs, summing to 3.6 min.", "r²SCAN+U+rVV10 single point (12 atoms, 24 k-points, light settings): 41 s on 4 vCPUs (Intel Xeon).", "r²SCAN+U+rVV10 single point with band energies, 2 runs (24 atoms, 72 k-points, spin-polarised): 34 s (bands at 46 k-points) and 2.0 min (bands at 83 k-points) on 16 vCPUs.", "Together these used 2.1 vCPU-hours."]}}